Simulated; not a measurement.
{"formula": "WAl6", "space_group": "Cmcm", "property": "relaxed structure and formation energy", "method": {"name": "r²SCAN", "program": "dft", "known_error": "On alloys and other crystals with few anions or none in our tests, it missed measured formation enthalpies by 0.05 eV per atom and volumes by 1.5% on average. Its competing phases and elements may have used any of our builds. Put on one zero, their energies agreed within 0.13 meV per atom in nine of ten, but about one magnetic run in fifty ended in another state."}, "notes": ["A learned potential took the relaxation's first steps, and DFT finished it. No distortion of lower symmetry was looked for, except any that an order of spins or orbitals brings, so the crystal may be unstable against one.", "The values with spin–orbit coupling rest on a further run, with no atom moved. All the others leave it out.", "The hull is built from a list of measured and predicted phases of these elements, in the same method. Most of those were relaxed by a learned potential and then loosely by DFT, which in a few left the potential's cell as it was.", "In our tests the cohesive energies of 22 transition metals missed by 0.4 eV per atom on average, and a compound carries its elements' errors in proportion.", "The states at the Fermi level are averaged over about 0.1 eV.", "A label such as Al1 counts that element's sites, in the structure's order.", "The formation energy is relative to bcc W and fcc Al.", "Our list of phases has no other structure of this formula, so none was compared."], "structure": {"cell": {"a": 7.669, "b": 6.763, "c": 9.029}, "sites": [["W", "4c", 0, 0.0484, 0.25], ["Al", "8e", 0.1735, 0, 0], ["Al", "8f", 0, 0.3763, 0.1044], ["Al", "8g", 0.18, 0.7131, 0.25]], "relaxed_in": "r²SCAN", "before_relaxation": {"source": "a calculated one from the Alexandria database", "space_group": "Cmcm", "cell": {"a": 7.717, "b": 6.808, "c": 9.076}, "sites": [["W", "4c", 0, 0.0485, 0.25], ["Al", "8e", 0.1738, 0, 0], ["Al", "8f", 0, 0.3763, 0.1039], ["Al", "8g", 0.1791, 0.712, 0.25]]}}, "values": {"formation_energy_eV_per_atom": -0.029, "energy_above_hull_meV_per_atom": 125, "cohesive_energy_eV_per_atom": 4.25, "band_gap_eV": 0.0, "states_at_fermi_level_per_eV_per_atom": 0.36, "unenhanced_sommerfeld_coefficient_mJ_per_K2_per_mol_of_atoms": 0.86, "density_g_per_cm3": 4.9, "volume_Å3_per_atom": 16.72, "magnetic_order": "none", "formation_energy_with_spin_orbit_eV_per_atom": -0.022, "band_gap_with_spin_orbit_eV": 0.0, "states_at_fermi_level_with_spin_orbit_per_eV_per_atom": 0.37, "dimensions_of_bonding": 3, "is_polar": false, "nearest_neighbours_Å": {"Al–Al": 2.52, "W–Al": 2.58}, "neighbours": {"W": "10 Al at 2.58 to 2.69 Å", "Al1": "2 W at 2.64 Å and 9 Al at 2.66 to 3.02 Å", "Al2": "10 Al at 2.52 to 3.02 Å and 1 W at 2.58 Å", "Al3": "2 W at 2.65 and 2.69 Å and 9 Al at 2.76 to 3.00 Å"}, "lowest_mixture_of_other_formulas": [{"formula": "WAl5", "space_group": "P6_322", "share_of_atoms": 0.857, "formation_energy_eV_per_atom": -0.18, "structure_is_from": "the Materials Project"}, {"formula": "Al", "share_of_atoms": 0.143}], "energy_above_that_mixture_meV_per_atom": 125}, "notes_on_the_results": {"notes": ["No lower state came from starting with parallel or opposed spins."]}, "run_times": {"relaxation_and_ground_state": ["The learned potential PET-MAD, first guess at the structure, which DFT may not use (14 atoms): 9 s on 4 vCPUs (AMD EPYC).", "r²SCAN single point, 6 runs (14 atoms): from 5 s (144 k-points, light settings) to 16 s (144 k-points, spin-polarised, light settings) on 4 vCPUs, summing to 62 s.", "r²SCAN single point, 5 runs: from 8 s (14 atoms, 400 k-points) to 11 s (28 atoms, 72 k-points, spin-polarised, light settings) on 16 vCPUs (AMD EPYC), summing to 48 s.", "r²SCAN relaxation (14 atoms, 192 k-points, 7 steps): 9 s on 16 vCPUs (AMD EPYC).", "r²SCAN single point with band energies (14 atoms, 192 k-points, bands at 187 k-points): 5 s on 16 vCPUs (AMD EPYC).", "r²SCAN single point with density of states (14 atoms, 108 k-points, 864-point k-mesh for the density of states): 10 s on 16 vCPUs (AMD EPYC).", "r²SCAN+SOC single point with density of states (14 atoms, 108 k-points, 864-point k-mesh for the density of states): 27 s on 16 vCPUs (AMD EPYC).", "Together these used 31 vCPU-minutes."]}}